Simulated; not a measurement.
{"formula": "IO3", "space_group": "P-1", "property": "spin–orbit splittings at the band edges", "method": {"name": "r²SCAN with spin–orbit coupling", "program": "dft", "known_error": "In our tests on 11 semiconductors with no atom heavier than tellurium, r²SCAN's split-off energies were typically 5% under the measured ones (in Carrier and Wei, arXiv:cond-mat/0403409), while its gaps are usually too narrow, and its spin splittings have had only one test against measurement (Sakano et al., arXiv:1205.3005)."}, "notes": ["The bands, and so the gap, were made self-consistent with spin–orbit coupling, with no atom moved.", "The crystal has an inversion, which with time reversal keeps every level twofold, so no band's spins are split.", "Coordinates of k are in the reciprocal axes of the conventional cell.", "The remaining notes are on the crystal's structure and ground state.", "The gap in r²SCAN+rVV10 is typically 20 to 30% too narrow, by our tests."], "structure": {"cell": {"a": 4.98, "b": 6.718, "c": 6.768, "alpha": 97.29, "beta": 96.67, "gamma": 104.88}, "sites": [["I", "2i", 0.0033, 0.1704, 0.1711], ["I", "2i", 0.2065, 0.3431, 0.7214], ["O", "2i", 0.1529, 0.6947, 0.3541], ["O", "2i", 0.2049, 0.0445, 0.6996], ["O", "2i", 0.2123, 0.366, 0.0195], ["O", "2i", 0.2238, 0.9817, 0.0853], ["O", "2i", 0.2569, 0.6869, 0.7997], ["O", "2i", 0.2658, 0.2901, 0.3931]], "relaxed_in": "r²SCAN+rVV10", "starting_structure": "a calculated one from the Materials Project"}, "values": {"r²SCAN_gap_without_the_coupling_eV": 2.5, "r²SCAN_gap_with_the_coupling_eV": 2.5, "valence_top_at": "near k = (0.33, 0.29, −0.25)", "conduction_bottom_at": "near k = (0.02, 0.41, 0.41)", "valence_spin_splitting_meV": 0, "valence_spin_splitting_coefficient_α_eV_Å": 0, "conduction_spin_splitting_meV": 0, "conduction_spin_splitting_coefficient_α_eV_Å": 0}, "ground_state": {"method": "r²SCAN+rVV10", "program": "dft", "energy_above_hull_meV_per_atom": 113, "magnetic_order": "none"}, "notes_on_the_results": {"notes": ["Without the coupling, neither edge is a threefold level that lies clear of the other bands, so no split-off energy is given."]}, "run_times": {"this_property": ["r²SCAN single point (16 atoms, 48 k-points): 21 s on 4 vCPUs (Intel Xeon).", "r²SCAN single point (16 atoms, 200 k-points): 14 s on 16 vCPUs (AMD EPYC).", "r²SCAN single point with band energies, 2 runs (16 atoms, 48 k-points): 8 s (bands at 75 k-points) and 12 s (bands at 186 k-points) on 16 vCPUs (AMD EPYC).", "r²SCAN+SOC single point with band energies (16 atoms, 48 k-points, with a search for the band edges over many further k-points): 20 s on 16 vCPUs (AMD EPYC).", "Together these used 16 vCPU-minutes."]}}